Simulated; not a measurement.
{"formula": "Hf3Zr2Ge3", "space_group": "P6_3/mcm", "property": "electric field gradients and quadrupole couplings", "method": {"name": "r²SCAN", "program": "dft", "known_error": "In our tests on 74 crystals, 83 quadrupole couplings of various elements lay typically 10% from the measured ones, and within 25% four times in five, though small ones can be far off."}, "notes": ["The gradients are for atoms at rest. Vzz is the tensor's principal value of largest size. A coupling is the size of eQVzz/h, for the isotope's tabulated quadrupole moment Q (Stone, IAEA, INDC(NDS)-0833, 2021).", "Spin–orbit coupling is left out, which can move the gradients at and beside Hf. In our tests it moved some heavy elements' by next to nothing, and Bi's in Bi₂Se₃ by over half."], "caution": "Some of these results are doubtful; see the notes after them.", "values": {"sites": {"Hf": {"Vzz_1e21_V_per_m2": -17.8, "asymmetry": 0.15, "isotope": "177Hf", "quadrupole_coupling_size_MHz": 1453, "highest_NQR_line_MHz": 311}, "Zr": {"Vzz_1e21_V_per_m2": 4.13, "asymmetry": 0.0, "isotope": "91Zr", "quadrupole_coupling_size_MHz": 17.6, "highest_NQR_line_MHz": 5.27}, "Ge": {"Vzz_1e21_V_per_m2": 7.2, "asymmetry": 0.91, "Vzz_axis": "along c", "isotope": "73Ge", "quadrupole_coupling_size_MHz": 34.1, "highest_NQR_line_MHz": 5.29}}}, "structure": {"cell": {"a": 8.009, "c": 5.561}, "sites": [["Hf", "6g", 0.2531, 0, 0.25], ["Zr", "4d", "1/3", "2/3", 0], ["Ge", "6g", 0.6131, 0, 0.25]], "relaxed_in": "r²SCAN", "starting_structure": "a calculated one, made by putting other elements into a structure from the Materials Project or the Crystallography Open Database and relaxing it with the learned potential PET-OMat"}, "ground_state": {"method": "r²SCAN", "program": "dft", "energy_above_hull_meV_per_atom": 27, "magnetic_order": "none"}, "notes_on_the_results": {"notes": ["By Löwdin's projections, Ge's p orbital along the axis of Vzz holds 1.01 electrons, and the two across it 1.10 each on average. These counts move charge from anions to cations, so they compare only between sites with like neighbours, and to about 0.03 electron. In our tests an imbalance of under 0.2 electron followed the gradient poorly.", "At Hf and Zr, a coarser mesh of k-points may change the gradient by up to a quarter, or by 0.04 × 10²¹ V/m² where it is small.", "Where the asymmetry is near 1, Vzz's sign and axis say little."]}, "run_times": {"this_property": ["r²SCAN single point with electric field gradients (16 atoms, 768 k-points): 16 s on 16 vCPUs (AMD EPYC).", "r²SCAN single point with electric field gradients (16 atoms, 324 k-points): 54 s on 4 vCPUs (Intel Xeon).", "r²SCAN single point (16 atoms, 324 k-points): 51 s on 4 vCPUs (Intel Xeon).", "Together these used 11 vCPU-minutes."]}}